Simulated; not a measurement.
{"formula": "C17H17N3O2", "space_group": "Pc", "property": "refractive index and optical absorption", "method": {"name": "r²SCAN+rVV10 by independent particles, moved to HSE06's gap, without excitons, local fields, phonons or spin–orbit coupling", "program": "dft", "known_error": "In our tests on three crystals of molecules or rare-gas atoms the refractive index was 6 to 9% too high, partly because their relaxed cells are denser than the measured ones."}, "notes": ["Local fields, which are strong in a molecule or a molecular ion, would lower the index most along its bonds, and can halve the birefringence, though they hardly changed a carbonate's.", "The onsets rest on HSE06's gap, which is too narrow in such crystals, and leave out excitons, which lower a real edge and so take back much of that error, or reverse it. In our two tests, that gap lay 0.3 and 0.4 eV above the measured edge of absorption.", "The remaining notes are on the crystal's structure and ground state.", "In a crystal of molecules, the gap in r²SCAN+rVV10 was typically 35 to 45% narrower than by G₀W₀ in our tests."], "values": {"refractive_index_at_long_wavelengths": 1.84, "electronic_permittivity": 3.37, "refractive_index_at_589_nm": 1.92, "refractive_index_at_589_nm_by_polarisation": {"at 8° from a": 1.78, "along b": 1.79, "nearly perpendicular to the ab plane": 2.16}, "birefringence_at_long_wavelengths": 0.289, "birefringence_at_589_nm": 0.387, "abbe_number": 12, "onset_of_direct_absorption_at_1_per_μm_eV": 3.15, "onset_above_band_gap_eV": 0.04, "onset_of_direct_absorption_at_10_per_μm_eV": 3.45, "direct_absorption_at_589_nm_per_μm": 0, "efficiency_of_an_ideal_solar_cell_0.5_μm_thick_by_direct_absorption_percent": 3.0}, "structure": {"cell": {"a": 9.707, "b": 7.428, "c": 10.902, "beta": 117.21}, "sites": [["C", "2a", 0, 0.0357, 0], ["C", "2a", 0.0194, 0.0861, 0.6042], ["C", "2a", 0.1952, 0.3251, 0.2973], ["C", "2a", 0.2599, 0.2833, 0.4368], ["C", "2a", 0.2897, 0.3494, 0.2337], ["C", "2a", 0.3902, 0.2273, 0.9602], ["C", "2a", 0.4142, 0.227, 0.7415], ["C", "2a", 0.4206, 0.2665, 0.5146], ["C", "2a", 0.4496, 0.332, 0.3102], ["C", "2a", 0.4803, 0.196, 0.8824], ["C", "2a", 0.4978, 0.2219, 0.6643], ["C", "2a", 0.5145, 0.2917, 0.4495], ["C", "2a", 0.7765, 0.2477, 0.1828], ["C", "2a", 0.8607, 0.1943, 0.329], ["C", "2a", 0.8843, 0.3203, 0.435], ["C", "2a", 0.9198, 0.0194, 0.3644], ["C", "2a", 0.9615, 0.259, 0.5731], ["H", "2a", 0.0462, 0.1708, 0.0242], ["H", "2a", 0.0827, 0.0443, 0.7111], ["H", "2a", 0.0706, 0.339, 0.2384], ["H", "2a", 0.1842, 0.2619, 0.4838], ["H", "2a", 0.239, 0.3846, 0.1251], ["H", "2a", 0.2701, 0.2575, 0.8894], ["H", "2a", 0.2944, 0.2681, 0.6926], ["H", "2a", 0.3951, 0.1124, 0.0245], ["H", "2a", 0.4397, 0.3434, 0.0282], ["H", "2a", 0.5245, 0.3536, 0.2622], ["H", "2a", 0.6391, 0.2829, 0.5104], ["H", "2a", 0.6816, -0.0104, 0.1288], ["H", "2a", 0.6914, 0.1279, 0.9007], ["H", "2a", 0.781, 0.462, 0.8115], ["H", "2a", 0.8134, 0.4438, 0.9813], ["H", "2a", 0.9025, 0.0748, 0.7831], ["H", "2a", 0.9758, 0.3531, 0.6543], ["O", "2a", 0.6405, 0.1827, 0.7192], ["O", "2a", 0.7767, 0.4033, 0.142], ["N", "2a", 0.6281, 0.1426, 0.9537], ["N", "2a", 0.6974, 0.1128, 0.0937], ["N", "2a", 0.8371, 0.4946, 0.41]], "relaxed_in": "r²SCAN+rVV10", "starting_structure": "a measured one from the Crystallography Open Database"}, "ground_state": {"method": "r²SCAN+rVV10", "program": "dft", "energy_above_hull_meV_per_atom": 187, "magnetic_order": "none"}, "notes_on_the_results": {"notes": ["Every transition is moved up by 0.74 eV, which makes the least direct gap 3.11 eV, as in HSE06. That is also its band gap.", "The transition across r²SCAN+rVV10's least direct gap, at Γ, is forbidden or nearly so: its Kane energy 2|p|²/m is under 0.01 eV. The first transition at that point whose mean Kane energy is 1 eV or more lies 1.56 eV higher.", "Some polarisation reaches 1 per μm at 3.12 eV, and at 3.43 eV all of them do, a spread of 0.31 eV. The first polarisation lies at 13° from c and the last along b, 90° apart.", "Up to 10 eV, the mean ε₂, smoothed by 0.1 eV, has peaks of 3.0 at 3.7 eV, 3.5 at 5.1 eV, 4.3 at 6.2 eV and 1.3 at 8.2 eV.", "Sunlight (AM1.5G) offers 1.3 mA/cm² above the band gap of 3.11 eV, of which a film 500 nm thick on a mirror, with no reflection at its front, absorbs 1.2. With only the radiative loss of a perfect absorber with that gap, a film's efficiency would be 3.0%.", "The remaining notes are on the crystal's structure and ground state.", "Its volume ends 5% smaller than in the measured structure from which it began. The calculation leaves out thermal and zero-point expansion."]}, "run_times": {"this_property": ["HSE06 single point with band energies (78 atoms, 20 k-points, bands at 6 k-points): 99 s on 32 vCPUs (Intel Xeon).", "r²SCAN+rVV10 single point with independent-particle optics (78 atoms, 30 k-points, 289 bands, k·p interpolation between the k-points): 41 s on 16 vCPUs (AMD EPYC).", "r²SCAN+rVV10 single point with independent-particle optics (78 atoms, 30 k-points, 1 k-point for the optics, 99 empty bands): 70 s on 16 vCPUs (Intel Xeon).", "Together these used 82 vCPU-minutes."]}}